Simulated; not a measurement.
{"formula": "Rb2AgGaF6", "space_group": "Fm-3m", "property": "effective masses", "method": {"name": "r²SCAN without spin–orbit coupling or phonons, as the bare bands' conductivity masses, averaged over each edge's carriers at 300 K", "program": "The DFT code and BoltzTraP2 26.3.1", "known_error": "In our tests against HSE06 with spin–orbit coupling, r²SCAN's mean masses were 8% off for the electrons of 12 semiconductors and 13% off for the holes of nine, which were mostly too light."}, "notes": ["The distance to the next band is the least at one k-point, among the states within 0.1 eV of the edge.", "The remaining notes are on the crystal's structure and ground state.", "r²SCAN puts Cu's and Ag's filled d levels too high, so such a compound's gap is typically 1 to 2 eV too narrow, and can close."], "values": {"electron_mass_mₑ": 0.48, "electron_density_of_states_mass_mₑ": 0.48, "effective_density_of_conduction_states_at_300_K_per_cm3": 8.3e+18, "conduction_bottom_at": "Γ", "distance_to_the_next_conduction_band_eV": 4.26, "hole_mass_mₑ": 2.9, "hole_density_of_states_mass_mₑ": 13, "effective_density_of_valence_states_at_300_K_per_cm3": 1.2e+21, "valence_top_at": "X", "distance_to_the_next_valence_band_eV": 0.0}, "structure": {"cell": {"a": 8.604}, "sites": [["Rb", "8c", 0.25, 0.25, 0.25], ["Ag", "4a", 0, 0, 0], ["Ga", "4b", 0.5, 0.5, 0.5], ["F", "24e", 0.2794, 0, 0]], "relaxed_in": "r²SCAN", "starting_structure": "a calculated one from the Materials Project"}, "ground_state": {"method": "r²SCAN", "program": "dft", "energy_above_hull_meV_per_atom": 0, "magnetic_order": "none"}, "notes_on_the_results": {"notes": ["The valence band comes within 0.02 eV of its top at Γ too."]}, "run_times": {"this_property": ["r²SCAN single point with band energies, 4 runs (10 atoms, 4×4×4 k-mesh): from 5 s (bands at 1 k-point) to 12 s (bands at 114 k-points) on 4 vCPUs (AMD EPYC), summing to 33 s.", "r²SCAN single point with band energies, 2 runs (10 atoms, 4×4×4 k-mesh, bands at 320 k-points): 9 to 10 s each on 16 vCPUs (AMD EPYC).", "BoltzTraP2, band interpolation and Boltzmann transport (10 atoms, 3 bands, 198 irreducible k-points): 4 s on 4 vCPUs (Intel Xeon).", "Together these used 7.5 vCPU-minutes."]}}